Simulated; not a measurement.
{"material": "amorphous Si₇₈Y₂₂ oxynitride with 73% N", "nominal_atomic_percent": {"N": 42.39, "O": 15.68, "Si": 32.71, "Y": 9.23}, "how_its_cells_were_made": "The learned potential PET-MAD-S 1.6 cooled 6 melts of about 99 atoms (starting temperature 3700 to 4000 K) at 81 to 89 K/ps, with its pressure corrected to DFT's, to 45% of their starting temperature, and then to 300 K in a few ps. VASP, in r²SCAN+rVV10 without spin, then relaxed each glass's atoms and volume at 0 K. Springs kept the hot anions from pairing. So fast a quench leaves more disorder than a real glass has, and the composition may really crystallise or unmix.", "cell": "Number 4 of 6. One cell's values scatter about the glass's.", "atoms_in_the_cell": {"N": 43, "O": 15, "Si": 33, "Y": 9}, "structure": {"method": "A learned potential's quench, last relaxed in r²SCAN+rVV10 by our DFT code.", "cubic_cell_side_angstrom": 10.652, "positions_angstrom": {"N": [[7.18, 2.26, 5.86], [10.22, 4.84, 2.34], [7.9, 9.99, 10.22], [1.86, 6.43, 7.07], [7.69, 9.18, 7.58], [5.26, 5.09, 1.7], [1.32, 8.8, 8.33], [4.75, 0.06, 9.09], [2.27, 4.8, 2.21], [3.77, 6.38, 3.46], [0.01, 9.51, 0.14], [1.47, 7.4, 1.89], [7.19, 1.43, 8.64], [0.96, 3.3, 0.37], [7.83, 2.99, 3.27], [8.3, 9.85, 5.02], [4.03, 3.28, 3.57], [2.95, 3.43, 8.89], [1.22, 0.97, 9.41], [8.96, 4.61, 10.49], [8.51, 6.25, 4.08], [3.35, 1.55, 0.37], [10.15, 3.04, 8.7], [10.28, 7.63, 6.75], [6.1, 5.42, 5.7], [7.62, 4.19, 7.95], [2.73, 9.33, 10.5], [1.97, 8.51, 5.38], [7.79, 6.62, 7.06], [2.89, 10.6, 7.05], [0.93, 2.36, 2.97], [1.81, 2.55, 5.64], [9.45, 1.61, 0.08], [0.86, 6.15, 4.37], [2.54, 9.73, 2.52], [8.32, 0.24, 2.2], [9.92, 3.91, 5.02], [3.49, 4.47, 6.33], [5.01, 5.63, 8.27], [5.69, 10.41, 6.24], [9.74, 1.49, 4.87], [4.28, 1.83, 5.65], [0.0, 9.72, 3.72]], "O": [[6.4, 7.37, 2.43], [8.87, 7.79, 1.1], [6.57, 8.0, 5.15], [6.82, 1.81, 1.02], [4.93, 10.42, 1.21], [10.25, 5.53, 8.23], [4.05, 7.59, 1.03], [1.38, 6.63, 9.64], [0.33, 10.42, 6.27], [6.02, 0.97, 3.69], [2.41, 0.32, 4.48], [9.31, 7.79, 9.2], [4.36, 8.41, 7.53], [5.37, 3.01, 7.83], [9.5, 0.24, 8.27]], "Si": [[0.67, 7.09, 8.18], [8.54, 2.74, 4.81], [3.97, 10.55, 10.58], [6.53, 5.48, 7.38], [2.19, 2.36, 10.05], [10.24, 1.37, 9.11], [3.93, 4.65, 2.67], [7.36, 6.48, 5.36], [9.98, 3.25, 10.54], [8.06, 0.71, 0.57], [8.79, 7.85, 7.59], [7.05, 9.38, 6.01], [10.0, 5.33, 3.99], [9.15, 8.83, 10.52], [4.48, 10.06, 7.54], [9.85, 10.46, 5.05], [5.84, 1.24, 5.37], [4.16, 4.16, 7.88], [0.96, 7.14, 5.76], [1.68, 9.55, 3.97], [3.54, 3.29, 5.15], [7.27, 1.52, 2.69], [1.26, 9.84, 9.71], [7.0, 2.66, 7.53], [7.9, 10.56, 8.58], [2.77, 1.1, 5.86], [4.96, 6.74, 2.13], [2.02, 6.3, 3.02], [9.1, 4.48, 8.73], [2.63, 8.51, 1.39], [0.95, 3.77, 2.04], [1.57, 9.52, 6.81], [0.41, 2.55, 4.58]], "Y": [[0.1, 0.44, 1.93], [10.59, 6.4, 0.6], [3.8, 1.02, 2.66], [3.49, 7.29, 9.22], [7.6, 4.99, 2.1], [4.14, 6.67, 5.88], [5.34, 2.13, 9.89], [8.11, 8.61, 3.12], [1.27, 4.17, 7.28]]}}, "density": {"method": "The volume that VASP's r²SCAN+rVV10 gave after the learned potential's quench.", "known_error": "It was 4% from the measured density (root mean square) in 45 oxide glasses and dense films.", "g_per_cm3": 3.53}, "thermal_conductivity": {"method": "Calculated by the harmonic theory of Allen and Feldman, in r²SCAN+rVV10 without spin, by our plane-wave PAW DFT code. That relaxed the cell's atoms again at its volume, to 0.003 eV/Å, and found its force constants by perturbation theory, at 500 eV and Γ. They were interpolated to 4×4×4 wavevectors, with the long-ranged forces of the Born charges. A mode's diffusivity sums its couplings to the others by the heat flux, and we gave that sum's delta function a Gaussian's standard deviation of 1.6 meV, which is four spacings of the lower half of the modes. The modes have Bose–Einstein statistics, and the structure is frozen at every temperature. Anharmonicity, the long free paths of sound waves, any electrons' heat and a film's interfaces are left out.", "known_error": "It usually reads low, and it failed its check on films. For about 55 bulk oxide glasses at room temperature, it gave a median 0.8 of the measured value, and 0.65 to 1.1 for eight in ten. About a quarter of those were measured as diffusivities, which we multiplied by our own heat capacities. For 19 oxide and nitride films the median was 0.8 too, but that range was 0.5 to 1.6, and it predicted the changes between one laboratory's films no better than assuming none. In–Zn and In–Ga–Zn oxides read 0.45 to 0.75, and no oxide of Hf or Zr could be checked. Other temperatures are nearly unchecked, and the cold values can be much lower still, as Si₃N₄'s was at 100 K.", "at_300_k_w_per_m_k": 0.925, "along_x_y_and_z_at_300_k_w_per_m_k": [0.914, 0.937, 0.924], "by_temperature_w_per_m_k": {"100 K": 0.369, "150 K": 0.566, "200 K": 0.719, "250 K": 0.836, "300 K": 0.925, "400 K": 1.05, "500 K": 1.12, "600 K": 1.17}}, "dielectric_response": {"method": "Perturbation theory in r²SCAN+rVV10 by our DFT code, on a shifted 2×2×2 mesh, with the ions' part from the harmonic modes at Γ. One soft mode can dominate that part in a cell.", "known_error": "These weren't themselves checked against measurements. In 356 oxide cells both constants were a median 2% above those of a method in VASP, whose static constant erred by about 25% against measured oxides. That one was 1.6 to 1.8 times too high for five of nine films with much La or Zr, and only 0.4 to 0.6 of the four highest measured constants, those of Nb₂O₅, SrTa₂O₆, LaLuO₃ and a bismuth borate.", "electronic_dielectric_constant": 3.99, "static_dielectric_constant": 10.9, "mean_born_charges_e": {"N": -2.46, "O": -2.15, "Si": 3.18, "Y": 3.69}}, "run_times": ["r²SCAN+rVV10 relaxation, perturbation theory with a field and Allen–Feldman sums in our DFT code (100 atoms): 442 s on 16 vCPUs (AMD EPYC)."]}